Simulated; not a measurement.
{"formula": "RhRuO4", "space_group": "P2_1/c", "property": "band gap", "method": {"name": "HSE06, without phonons or spin–orbit coupling", "program": "dft", "known_error": "In our one test on a magnet of a 4d or 5d metal HSE06's gap was about 2 eV wider than the measured one, and in 44 magnetic insulators of 3d metals it missed by 0.7 eV on average."}, "notes": ["An atomic sphere holds only a third to three quarters of a 4d or 5d ion's spin.", "Coordinates of k are in the reciprocal axes of the conventional cell.", "The remaining notes are on the crystal's structure and ground state.", "Without a U, r²SCAN can turn an insulating oxide or halide with moments into a metal.", "r²SCAN can give a metal moments that are too large, or that the real one lacks, and can choose the wrong order."], "caution": "Some of these results are doubtful; see the notes after them.", "values": {"band_gap_eV": 0.08, "gap_type": "indirect", "valence_top_at": "zone-boundary point k = (0.5, 0, −0.5)", "conduction_bottom_at": "zone-boundary point k = (0, 0.5, 0)", "least_direct_gap_eV": 0.42, "least_direct_gap_at": "zone-boundary point k = (0.5, 0, −0.5)", "sizes_of_the_largest_moments_within_atomic_spheres_μB": {"Ru": 0.98, "Rh": 0.41}}, "structure": {"cell": {"a": 5.452, "b": 4.483, "c": 5.468, "beta": 110.88}, "sites": [["Rh", "2a", 0, 0, 0], ["Ru", "2d", 0.5, 0, 0.5], ["O", "4e", 0.1576, 0.191, 0.3489], ["O", "4e", 0.3491, 0.698, 0.6551]], "relaxed_in": "r²SCAN", "starting_structure": "a calculated one from the Alexandria database"}, "ground_state": {"method": "r²SCAN", "program": "dft", "energy_above_hull_meV_per_atom": 0, "band_gap_eV": 0.0, "magnetic_order": "antiferromagnetic"}, "notes_on_the_results": {"notes": ["HSE06's run for the gap ends with other moments than the ground state's: the moment on one Rh goes from 0.05 to 0.41 μB.", "HSE06 can hold up moments and open a false gap in a compound of a 4d or 5d metal that is really a metal, as many ruthenates and molybdates are.", "The remaining notes are on the crystal's structure and ground state.", "The ground state leaves out spin–orbit coupling, which is strong on Ru, and can change or remove the moments, and with them the order and any gap."]}, "run_times": {"this_property": ["HSE06 single point with band energies, 3 runs (12 atoms, 126 k-points, spin-polarised): from 39 s (bands at 5 k-points) to 85 s (bands at 12 k-points) on 16 vCPUs, summing to 3.1 min.", "PBEsol+U single point, 6 runs (12 atoms, 24 k-points, spin-polarised): 6 to 11 s each on 4 vCPUs (Intel Xeon), summing to 44 s.", "PBEsol+U search for the lowest filling of the orbitals (12 atoms, 24 k-points, spin-polarised, light settings): 47 s on 4 vCPUs (Intel Xeon).", "Together these used 55 vCPU-minutes."]}}